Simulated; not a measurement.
{"formula": "MnRh4AgGa2", "space_group": "P4/mmm", "property": "magnetic ground state among collinear orders", "method": {"name": "r²SCAN", "program": "dft", "known_error": "On metals of V to Ni other than oxides and halides in our tests, it told rightly whether a magnet has a net moment or is an antiferromagnet in 82 of 96, made strong magnets' net moments 14% too large on average, and gave moments to 13 of 22 that have no magnetic order. Its competing phases and elements may have used any of our builds. Put on one zero, their energies agreed within 0.13 meV per atom in nine of ten, but about one magnetic run in fifty ended in another state."}, "notes": ["The moments are spins alone, and a site's is that within a sphere whose radius is about 0.4 of its atom's shortest bond.", "Plain r²SCAN's moments in the antiferromagnetic metals that we tested were about right where the measured ones are large, but 1 to 2 μB too high where those are about 2 μB or less. Plain r²SCAN also gives moments, small or large, to many metals that have no magnetic order."], "caution": "Some of these results are doubtful; see the notes after them.", "values": {"magnetic_order": "antiferromagnetic", "kind_of_order_is_decided_in_this_method": true, "net_moment_μB_per_formula_unit": 0.0, "site_moments_μB": {"Mn": [3.78, -3.78], "Rh": [0.12, -0.12, 0.0]}, "list_of_orders": [{"order": "the ground state's order (spins opposed in half of the Mn–Mn pairs at 4.27 Å and all at 6.18 Å)", "energy_meV_per_magnetic_atom": -92}, {"order": "spins opposed in half of the Mn–Mn pairs at 4.27 Å and none at 6.18 Å", "energy_meV_per_magnetic_atom": -60}, {"order": "spins opposed in none of the Mn–Mn pairs at 4.27 Å and all at 6.18 Å", "energy_meV_per_magnetic_atom": -42}, {"order": "parallel spins", "energy_meV_per_magnetic_atom": 0}, {"order": "spins opposed in all of the Mn–Mn pairs at 4.27 Å and none at 6.18 Å", "energy_meV_per_magnetic_atom": 1.3}]}, "structure": {"cell": {"a": 4.268, "c": 6.182}, "sites": [["Mn", "1a", 0, 0, 0], ["Rh", "4i", 0, 0.5, 0.2384], ["Ag", "1d", 0.5, 0.5, 0.5], ["Ga", "1b", 0, 0, 0.5], ["Ga", "1c", 0.5, 0.5, 0]], "relaxed_in": "r²SCAN", "starting_structure": "a calculated one from the Open Quantum Materials Database"}, "ground_state": {"method": "r²SCAN", "program": "dft", "energy_above_hull_meV_per_atom": 104}, "notes_on_the_results": {"notes": ["By their coarse meshes of k-points, the list's energies can be several meV off.", "Spins are opposed in half of the Mn–Mn pairs at 4.27 Å and in all at 6.04 Å. The spins form alternating (101) layers, 3.5 Å apart.", "This is the lowest state found from six collinear starts. The list's distances and energies, per Mn, are from rougher runs with fewer k-points, on the structure relaxed from parallel spins. With the two compared states relaxed and with the full k-points, this state lies 95 meV per Mn below parallel spins. The list leaves out further states, from +16.1 up."]}}